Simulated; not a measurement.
{"formula": "Sr3Y3MgS8", "space_group": "R-3m", "property": "Bader charges", "method": {"name": "r²SCAN+rVV10, with Bader's analysis of the density", "program": "our DFT code", "known_error": "In our tests on over 100 crystals, our DFT code's and VASP's mean charges of an element differed by 0.01 e in the median, and by about 0.3 e at most, in perchlorates, where our DFT code's match a calculation with all the electrons."}, "notes": ["A Bader charge is not an oxidation state: in a salt it's usually smaller, and in an alloy it also counts how the atoms share the space.", "Our own script averages the atoms' charges, and gives any maximum of the density on a bond between two like atoms of a non-metal or metalloid to those atoms.", "Electrons between the atoms, as in an electride, count as an atom's unless the density has a maximum there."], "structure": {"cell": {"a": 7.928, "c": 20.342}, "sites": [["Sr", "9d", 0.5, 0, 0.5], ["Y", "9e", 0.5, 0, 0], ["Mg", "3a", 0, 0, 0], ["S", "6c", 0, 0, 0.2569], ["S", "18h", 0.1627, 0.8373, 0.0729]], "relaxed_in": "r²SCAN+rVV10", "starting_structure": "a calculated one from the Alexandria database"}, "values": {"mean_charges_e": {"Sr": 1.48, "Y": 1.97, "Mg": 1.71, "S": -1.51}, "mean_basin_volumes_Å3": {"Sr": 18.5, "Y": 14.8, "Mg": 6.0, "S": 32.7}}, "ground_state": {"method": "r²SCAN+rVV10", "program": "our DFT code", "energy_above_hull_meV_per_atom": 54, "magnetic_order": "none"}, "notes_on_the_results": {"notes": ["The remaining notes are on the crystal's structure and ground state.", "The ground state's Fermi level lies about 0.6 eV above a gap of about 2.0 eV, with 1 electron between them for every 15 atoms."]}, "run_times": {"this_property": ["Our DFT code, r²SCAN+rVV10 single point with Bader charges (15 atoms, 320 k-points): 16 s on 16 vCPUs (AMD EPYC)."]}}